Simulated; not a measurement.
{"formula": "Cs3PbCo2F9", "space_group": "P-3m1", "property": "Bader charges", "method": {"name": "r²SCAN+U (U = 2.3 eV on Co), with Bader's analysis of the density", "program": "our DFT code", "known_error": "In our tests on over 100 crystals, our DFT code's and VASP's mean charges of an element differed by 0.01 e in the median, and by about 0.3 e at most, in perchlorates, where our DFT code's match a calculation with all the electrons."}, "notes": ["A Bader charge is not an oxidation state: in a salt it's usually smaller, and in an alloy it also counts how the atoms share the space.", "Our own script averages the atoms' charges, and gives any maximum of the density on a bond between two like atoms of a non-metal or metalloid to those atoms.", "The values leave out spin–orbit coupling.", "The remaining notes are on the crystal's structure and ground state.", "In our tests on five chlorides and bromides, the gap in r²SCAN with a U was up to 1.5 eV too narrow. We have tested no fluoride, whose gap may be several eV too narrow.", "r²SCAN+U can choose the wrong magnetic order, or give one to a crystal that really has none."], "values": {"mean_charges_e": {"Cs": 0.91, "Pb": 1.58, "Co": 1.54, "F": -0.82}, "mean_basin_volumes_Å3": {"Cs": 30.5, "Pb": 20.0, "Co": 9.5, "F": 14.1}}, "structure": {"cell": {"a": 6.223, "c": 7.673}, "sites": [["Cs", "1a", 0, 0, 0], ["Cs", "2d", "1/3", "2/3", 0.3269], ["Pb", "1b", 0, 0, 0.5], ["Co", "2d", "1/3", "2/3", 0.851], ["F", "3e", 0.5, 0, 0], ["F", "6i", 0.1808, 0.8192, 0.691]], "relaxed_in": "r²SCAN+U (U = 2.3 eV on Co)", "starting_structure": "a calculated one from the Alexandria database"}, "ground_state": {"method": "r²SCAN+U", "program": "our DFT code", "energy_above_hull_meV_per_atom": 10, "magnetic_order": "antiferromagnetic"}, "run_times": {"this_property": ["Our DFT code, r²SCAN+U single point with Bader charges (15 atoms, 144 k-points, spin-polarised): 2.1 min on 4 vCPUs (Intel Xeon)."]}}